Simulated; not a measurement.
{"formula": "Ca5Mg3", "space_group": "I4/mcm", "property": "Bader charges", "method": {"name": "r²SCAN, with Bader's analysis of the density", "program": "our DFT code", "known_error": "In our tests on over 100 crystals, our DFT code's and VASP's mean charges of an element differed by 0.01 e in the median, and by about 0.3 e at most, in perchlorates, where our DFT code's match a calculation with all the electrons."}, "notes": ["Sites are numbered by element in the order of the structure's list, and are given only where an element's atoms differ by 0.05 e or more.", "A Bader charge is not an oxidation state: in a salt it's usually smaller, and in an alloy it also counts how the atoms share the space.", "Our own script averages the atoms' charges, and gives any maximum of the density on a bond between two like atoms of a non-metal or metalloid to those atoms.", "Electrons between the atoms, as in an electride, count as an atom's unless the density has a maximum there."], "caution": "The crystal's structure or ground state is in some doubt; see the notes after the results.", "structure": {"cell": {"a": 8.607, "c": 15.319}, "sites": [["Ca", "4c", 0, 0, 0], ["Ca", "16l", 0.164, 0.664, 0.1508], ["Mg", "4a", 0, 0, 0.25], ["Mg", "8h", 0.3732, 0.8732, 0]], "relaxed_in": "r²SCAN", "starting_structure": "a guess, made by putting other elements into another crystal's structure, and relaxing or resizing it with learned potentials"}, "values": {"mean_charges_e": {"Ca": 1.15, "Mg": -1.92}, "charges_of_unlike_sites_e": {"Mg1": -2.35, "Mg2": -1.7}, "mean_basin_volumes_Å3": {"Ca": 21.0, "Mg": 59.5}}, "ground_state": {"method": "r²SCAN", "program": "our DFT code", "energy_above_hull_meV_per_atom": 54, "magnetic_order": "none"}, "notes_on_the_results": {"notes": ["The remaining notes are on the crystal's structure and ground state.", "Another structure of this formula, one from Alexandria in space group P4/mmm, lies 36 meV per atom below the crystal."]}, "run_times": {"this_property": ["Our DFT code, r²SCAN single point with Bader charges (16 atoms, 200 k-points): 14 s on 16 vCPUs (Intel Xeon)."]}}